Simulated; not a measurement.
{"formula": "Sc2Pd6Al", "space_group": "R-3m", "property": "relaxed structure and formation energy", "method": {"name": "r²SCAN", "program": "dft", "known_error": "On alloys and other crystals with few anions or none in our tests, it missed measured formation enthalpies by 0.05 eV per atom and volumes by 1.5% on average. Its competing phases and elements may have used any of our builds. Put on one zero, their energies agreed within 0.13 meV per atom in nine of ten, but about one magnetic run in fifty ended in another state."}, "notes": ["The hull is built from a list of measured and predicted phases of these elements, in the same method. Most of those were relaxed by a learned potential and then loosely by DFT, which in a few left the potential's cell as it was.", "In our tests the cohesive energies of 22 transition metals missed by 0.4 eV per atom on average, and a compound carries its elements' errors in proportion.", "The states at the Fermi level are averaged over about 0.1 eV.", "The formation energy is relative to hcp Sc (ferromagnetic in r²SCAN, unlike the real metal; the moments lower that metal by about 40 meV per Sc atom), fcc Pd (ferromagnetic in r²SCAN, unlike the real metal; the moments lower that metal by about 10 meV per Pd atom) and fcc Al.", "Our list of phases has no other structure of this formula, so none was compared."], "values": {"formation_energy_eV_per_atom": -0.779, "energy_above_hull_meV_per_atom": 142, "cohesive_energy_eV_per_atom": 4.81, "band_gap_eV": 0.0, "states_at_fermi_level_per_eV_per_atom": 0.33, "unenhanced_sommerfeld_coefficient_mJ_per_K2_per_mol_of_atoms": 0.77, "density_g_per_cm3": 8.35, "volume_Å3_per_atom": 16.7, "magnetic_order": "none", "dimensions_of_bonding": 3, "is_polar": false, "nearest_neighbours_Å": {"Pd–Al": 2.38, "Sc–Pd": 2.87}, "neighbours": {"Sc": "12 Pd (6 at 2.87, 3 at 3.09 and 3 at 3.45 Å), 3 Al at 3.32 Å and 3 Sc at 3.69 Å", "Pd": "1 Al at 2.38 Å, 6 Pd (2 at 2.70, 2 at 2.73 and 2 at 2.81 Å) and 4 Sc (2 at 2.87, 1 at 3.09 and 1 at 3.45 Å)", "Al": "6 Pd at 2.38 Å"}, "lowest_mixture_of_other_formulas": [{"formula": "Sc2Pd5", "space_group": "Pnma", "share_of_atoms": 0.467, "formation_energy_eV_per_atom": -0.899, "structure_is_by_analogy": true}, {"formula": "ScPd5Al2", "space_group": "I4/mmm", "share_of_atoms": 0.356, "formation_energy_eV_per_atom": -0.944, "structure_is_by_analogy": true}, {"formula": "Sc2Pd5Al", "space_group": "Pbam", "share_of_atoms": 0.178, "formation_energy_eV_per_atom": -0.934, "structure_is_from": "Alexandria"}], "energy_above_that_mixture_meV_per_atom": 142}, "structure": {"cell": {"a": 5.513, "c": 17.13}, "sites": [["Sc", "6c", 0, 0, 0.2791], ["Pd", "18h", 0.1632, 0.8368, 0.5654], ["Al", "3a", 0, 0, 0]], "relaxed_in": "r²SCAN", "before_relaxation": {"source": "a guess, made by putting other elements into a known structure and scaling its cell", "space_group": "R-3m", "cell": {"a": 5.629, "c": 16.375}, "sites": [["Sc", "6c", 0, 0, 0.2638], ["Pd", "18h", 0.1616, 0.8384, 0.5657], ["Al", "3a", 0, 0, 0]]}}, "notes_on_the_results": {"notes": ["DFT reaches this structure both by itself and after a learned potential has taken the relaxation's first steps. No distortion of lower symmetry was looked for, except any that an order of spins or orbitals brings, so the crystal may be unstable against one.", "No lower state came from starting with parallel or opposed spins."]}, "run_times": {"relaxation_and_ground_state": ["The learned potential PET-MAD, first guess at the structure, which DFT may not use (9 atoms): 10 s on 4 vCPUs (AMD EPYC).", "r²SCAN single point, 10 runs (9 atoms): from 7 s (242 k-points, light settings) to 18 s (675 k-points) on 4 vCPUs (AMD EPYC), summing to 1.8 min.", "r²SCAN single point, 4 runs (18 atoms, spin-polarised, light settings): from 9 s (121 k-points) to 17 s (128 k-points) on 16 vCPUs (AMD EPYC), summing to 51 s.", "r²SCAN relaxation, 2 runs (9 atoms, 7 steps): 16 s (100 k-points) and 22 s (245 k-points) on 4 vCPUs (AMD EPYC).", "r²SCAN single point with band energies (9 atoms, 320 k-points, bands at 165 k-points): 8 s on 16 vCPUs (AMD EPYC).", "Together these used 26 vCPU-minutes."]}}